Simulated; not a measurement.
{"material": "amorphous As₄₉Se₅₁", "family": "infrared chalcogenide glasses", "design": {"base": "Se", "second": "As", "second_percent": 49, "third": null, "third_percent": 0, "fourth": null, "fourth_percent": 0}, "nominal_atomic_percent": {"As": 49.0, "Se": 51.0}, "method": "A learned potential (a NEP) cooled 6 melts of about 100 atoms (starting temperature 1200 K) at 0.7 K/ps, under 0.3 GPa, and another, PET-MAD, annealed them. r²SCAN+rVV10 then relaxed each glass's atoms and volume at 0 K. The melts were cooled under a load, which was chosen to bring six trial glasses near their measured densities. So fast a quench leaves more disorder than a real glass has, and the composition may really crystallise or unmix. The cells were relaxed in r²SCAN+rVV10 at one k-point, without spin, first by VASP and then more tightly by our DFT code, which moved a cell's atoms by up to 1.43 Å. The density, the neighbours, the spectrum and HSE06's levels are our DFT code's, of the cells as it left them. The moduli, the formation energy and any dielectric constant are VASP's, of the cells as VASP had left them. A cell counts as relaxed if no force is over 0.15 eV/Å. A learned potential proposes how the ions follow a strain or a field, and directions in which it slides are pinned. That can leave one cell's modulus a fifth too high. The moduli are Voigt's averages, an upper bound. Neighbours are counted within 0.4 Å of the sum of their covalent radii but not across four-membered rings, and their means are over the atoms. The mean bond length averages each kind of bond's median. The formation energy is from the elements' crystals and molecules, whose runs had their own cutoff and k-meshes, with no correction. The electrons' responses are plain r²SCAN's. The spectrum is our DFT code's, of independent electrons on a 2×2×2 mesh, with the empty bands raised by HSE06's shift. Tauc's line is fitted where α is 100,000 to 400,000 per cm. The index is at 1550 nm, from that spectrum alone. The index leaves out the defects' absorption, below the Tauc gap or under 0.25 eV in r²SCAN. From that cut up to the foot of the range of Tauc's fit, or to 0.2 eV above the cut if that is higher, ε₂ is capped by a curve of Tauc's form, (1 − cut/E)², which is scaled to meet the spectrum there, so that ε₂ falls to zero with no step. That shape is a choice. The index's standard error holds the cut and the cap still. A nearly gapless cell's index can be a fifth from the others'. In plain r²SCAN the mean gap of the cells is 1.01 eV at Γ, but 0.91 eV on the spectrum's mesh, so a gap at Γ can overstate a cell's band gap.", "check_against_measurements": {"summary": "Against measurements on chalcogenide films and glasses, this method's mean error, and its root-mean-square error in a change, were: density 3% low and 4% (32 cases, and 1 with no value); Young's modulus 14% low and 20% (32 cases); index 7% high and 11% (18 cases); dielectric constant κ 4% high and 24% (8 cases, and 2 with no value); Tauc gap 22% low and 29% (27 cases). Over amorphous materials of all sorts, they were 1% high and 2% for 50 bond lengths, and 1% high and 13% for 53 coordination numbers. Between like materials the Tauc gap did no better than predicting no change. There were too few cases to judge dielectric constant κ. No formation energy or thermal conductivity was compared. The check didn't have the cap on the spectrum, or our DFT code's relaxation, spectra and levels, so the errors with those are untested.", "properties": {"density": {"bar": "met", "least_change_taken_as_resolved": "10%"}, "Young's modulus": {"bar": "missed, with an error in a change of 20%, against a bar of 13% and 44% for predicting no change", "least_change_taken_as_resolved": "22%"}, "refractive index": {"bar": "missed, with an error in a change of 11%, against a bar of 3.5% and 22% for predicting no change", "least_change_taken_as_resolved": "13%"}, "mean bond length": {"bar": "missed, with an error in a change of 2.7% among films, against a bar of 2% and 22% for predicting no change", "least_change_taken_as_resolved": "4%"}, "mean coordination number": {"bar": "missed, with an error in a change of 13% (15% among films), against a bar of 10% and 69% for predicting no change", "least_change_taken_as_resolved": "17%"}}, "failed": {"Tauc gap, between like materials": "an error in a change of 29%, against a bar of 9% and 24% for predicting no change"}}, "density_g_per_cm3": {"mean": 4.474, "standard_error": 0.016, "cells": 6}, "youngs_modulus_gpa": null, "refractive_index": {"mean": 2.95, "standard_error": 0.013, "cells": 6}, "static_dielectric_constant": {"mean": 11.989, "standard_error": 0.284, "cells": 4}, "tauc_gap_ev": {"mean": 1.41, "standard_error": 0.021, "cells": 6}, "mean_coordination": {"mean": 2.487, "standard_error": 0.003, "cells": 6}, "mean_bond_length_angstrom": {"mean": 2.437, "standard_error": 0.001, "cells": 6}, "formation_energy_ev_per_atom": {"mean": -0.018, "standard_error": 0.004, "cells": 6}, "reuss_lower_bound_on_youngs_modulus_gpa": null, "neighbours": {"As": {"As": {"number": 0.952, "median_distance_angstrom": 2.505}, "Se": {"number": 2.054, "median_distance_angstrom": 2.421}}, "Se": {"As": {"number": 1.974, "median_distance_angstrom": 2.421}}}, "spectrum": {"note": "Near and below the gap it includes the defect states that so fast a quench leaves. There one cell's transition can dominate, and so coarse a mesh can exaggerate it.", "photon_energy_ev": [0.4, 0.9, 1.4, 1.9, 2.4, 2.9, 3.4, 3.9, 4.4], "epsilon_2": [0.0, 0.062, 0.246, 2.091, 5.051, 7.677, 9.309, 10.167, 10.627]}, "each_cells_hse06_gap_between_levels_at_gamma_ev": [1.632, 1.56, 1.047, 0.818, 1.72, 1.641], "hse06_shift_of_the_spectrum_ev": 0.451, "each_cells_refractive_index": [2.97, 2.945, 2.963, 2.956, 2.887, 2.977], "notes_on_the_results": {"why_null": "Values of youngs_modulus_gpa and reuss_lower_bound_on_youngs_modulus_gpa that aren't known to be sound are left out.", "remarks": ["HSE06's highest filled and lowest empty levels at Γ may be a defect's.", "HSE06's shift is how much further apart it puts the six levels on each side of the gap, on average, than r²SCAN does.", "Tauc's line is fitted to the cells' mean r²SCAN spectrum of independent electrons, raised by HSE06's shift, where α is 100,000 to 400,000 cm⁻¹.", "The cells that have a spectrum have a mean density of 4.474 g/cm³.", "The index depends on the place and the shape of its cut. With a linear ramp from 0.2 eV below the cut to 0.2 eV above it, in place of the cap, it would be 2.961."]}, "run_times": ["melt and quench on a learned NEP in LAMMPS, and an anneal on PET-MAD-S 1.6, 6 runs (98 to 102 atoms): 690 to 1,155 s each on 4 vCPUs (AMD EPYC).", "r²SCAN+rVV10 relaxation in our DFT code, 6 runs (98 to 102 atoms): 102 to 313 s each on 8 vCPUs (AMD EPYC, Intel Xeon).", "r²SCAN optical spectrum and HSE06 levels in our DFT code, 6 runs (98 to 102 atoms): 158 to 314 s each on 16 vCPUs (AMD EPYC, Intel Xeon)."]}